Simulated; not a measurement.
{"formula": "TeSe2O6", "space_group": "R3", "property": "electronic permittivity and Born charges", "method": {"name": "HSE06 perturbation theory, with the ions held, on the structure from r²SCAN+rVV10", "program": "dft", "known_error": "In our tests of HSE06 on 19 crystals without moments, the electronic permittivity was typically 2% from the measured one, and at worst 35% too low."}, "notes": ["The indices and the reflectance, at normal incidence, hold well below the gap and above the vibrations, and the polarisability is by Clausius and Mossotti's relation. A single permittivity is a mean over directions, and the single index and the reflectance follow from the mean electronic permittivity. The principal indices are listed lowest first, and the birefringence is their spread.", "Tensors have x along a and y in the plane of a and b, and a Born tensor is that of the atom at its site's listed position, with a row for each direction of the field. An element's sites are numbered in the structure's order.", "The values leave out spin–orbit coupling.", "The remaining notes are on the crystal's structure and ground state.", "The gap in r²SCAN+rVV10 is typically 20 to 30% too narrow, by our tests.", "With spin–orbit coupling a gap in r²SCAN+rVV10 is usually too narrow, so it needn't be nearer the real one than the gap without."], "caution": "Some of these results are doubtful; see the notes after them.", "values": {"electronic_permittivity": 4.54, "refractive_index": 2.13, "principal_refractive_indices": [1.916, 2.23, 2.23], "birefringence": 0.314, "reflectance_below_the_gap": 0.13, "electronic_polarisability_Å3_per_formula_unit": 17.9, "electronic_permittivity_tensor": [[4.97, 0, 0], [0, 4.97, 0], [0, 0, 3.67]], "born_charges_e": [{"site": "Te", "mean": 6.5, "tensor": [[7.12, 0.04, 0], [-0.04, 7.12, 0], [0, 0, 5.24]]}, {"site": "Se1", "mean": 3.18, "tensor": [[3.75, 1.12, 0], [-1.12, 3.75, 0], [0, 0, 2.05]]}, {"site": "Se2", "mean": 3.2, "tensor": [[3.81, -1.2, 0], [1.2, 3.81, 0], [0, 0, 1.99]]}, {"site": "O1", "mean": -2.14, "tensor": [[-3.24, 1.16, 1.91], [1.81, -1.67, -1.6], [0.73, -0.71, -1.52]]}, {"site": "O2", "mean": -2.15, "tensor": [[-0.68, 0.38, 0.34], [-0.3, -4.21, -2.38], [0.13, -0.9, -1.57]]}]}, "structure": {"cell": {"a": 5.047, "c": 18.81}, "sites": [["Te", "3a", 0, 0, 0], ["Se", "3a", 0, 0, 0.2242], ["Se", "3a", 0, 0, 0.4431], ["O", "9b", 0.0334, 0.6808, 0.9293], ["O", "9b", 0.0342, 0.3524, 0.0712]], "relaxed_in": "r²SCAN+rVV10", "starting_structure": "a calculated one from the Alexandria database"}, "ground_state": {"method": "r²SCAN+rVV10", "program": "dft", "energy_above_hull_meV_per_atom": 113, "magnetic_order": "none"}, "notes_on_the_results": {"notes": ["The structure's stability wasn't tested in HSE06. In r²SCAN+rVV10 a vibration at Γ is imaginary, at 154i cm⁻¹.", "The remaining notes are on the crystal's structure and ground state.", "Another structure of this formula, one from OQMD in space group P2_1/c, whose strongest bonds, judged by their lengths, form a three-dimensional network, lies 34 meV per atom below the crystal."]}, "run_times": {"this_property": ["HSE06 single point (9 atoms, 32 k-points): 10 s on 16 vCPUs (AMD EPYC).", "HSE06 DFPT permittivity and Born charges with their ground state (9 atoms, 32 k-points, further k-points of its own for the field's response): 54 s on 16 vCPUs (AMD EPYC).", "Together these used 17 vCPU-minutes."]}}